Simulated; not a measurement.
{"step": "Pt(MeCp)(CH3)3* + H* → Pt(MeCp)(CH3)2* + CH4*", "abbreviations": {"MeCp": "methylcyclopentadienyl, C6H7"}, "face": "PtSi(011)", "about": "Part of a network of reactions for the thermal atomic layer deposition of PtSi on itself. The slab was cut from the crystal at rev-vdW-DF2's lattice (a = 5.657, b = 3.626, c = 5.967 Å), and is 8.2 Å thick, with its lowest 50% of atoms held and Si outermost. In rev-vdW-DF2 it had the lowest surface energy of 37 endings of 9 low-index faces that aren't polar, each in its smallest cell, at chemical potentials midway between those of the film's equilibria with its two neighbouring solids. In rev-vdW-DF2's tests of this slab with Cl, CO and an adatom, a finer k-mesh than the energies' moved an energy of adsorption by up to 0.02 eV (1.4%), and more held layers by 0.11 eV (9.7%), where the percentages are of those energies' mean size.", "method": "Plane-wave PAW DFT in our DFT code. rev-vdW-DF2 made the structures and vibrations, from starts that learned potentials proposed, and r²SCAN+rVV10, optB88-vdW and RPBE are single points on those structures. optB88-vdW is close kin to rev-vdW-DF2, so their agreement shows little, and RPBE has no dispersion, so it binds large fragments too weakly. A star marks what is adsorbed. Each fragment is alone in its cell on a clean face, where a film that grows is crowded and rough. Energies are electronic, with no zero-point energy unless they say so. The slab is Pt48Si48, with its lowest 48 atoms held, in a cell of 1.58 nm² by 27.5 Å, with a dipole correction. Its k-mesh is 2×2 shifted for structures and 2×2 shifted for energies, which are extrapolated from a Gaussian smearing of 0.2 eV. Each energy had a search for lower electronic states. rev-vdW-DF2's also tested for a magnet, and the other methods have spin only where it found one. Wavenumbers are with the slab held still, so by the reduced mass the stretch of a bond to one of its atoms is too low, by up to about half where that atom is much the lighter. Reactants and products are each at their lowest found, and apart, from runs that aren't among those timed here. For a metal complex that any cycle doses, a whole silane, H2, O2, O3 and N2O, that is only among the forms in which it lands from the gas. Atoms count as bonded within 1.22 times the sum of their covalent radii plus 0.1 Å, and hollows of different stacking aren't told apart.", "search": "The learned potential PET-MAD began 18 scans and 40 guesses with the bonds half made, and refined the lowest, which it also tried at 24 other places. Another learned potential climbed from 32 copies of the lowest tops. DFT tried 3 of the lowest paths, and a lower one may exist. Moves between sites and conformers are taken to be faster than the step. One calculator jumped between all these structures, which is the likely cause of any warning on its trajectory's energy.", "known_errors": ["Against 15 barriers of small molecules on Ru, Rh, Ir and NiAl, derived from measurements (three are those of functionals that match molecular beams, one of them RPBE), the mean absolute error was 0.41 eV (46% of the mean size) in rev-vdW-DF2, 0.50 (55%) in r²SCAN+rVV10, 0.35 (39%) in optB88-vdW and 0.16 (18%) in RPBE. On average rev-vdW-DF2 put the 7 from the gas 0.56 eV (77%) too low, the 5 splittings on the surface 0.29 eV (31%) too low and the 3 recombinations 0.28 eV (22%) too high. In rev-vdW-DF2, 29 differences between them of over 0.2 eV (0.87 on average) were 58% off, and 86% had the right sign. So rev-vdW-DF2 missed our pass mark (0.2 eV and 25%, with differences under 50% off and 85% right in sign). RPBE met it. Trends between faces are barely tested. No measured case had a halogen, a precursor or a large ligand, or was on Mo or a silicide.", "In all 26 whole reactions that were checked against tabulated enthalpies (of metal halides, carbonyls and RuO₄), all four methods put the way from the gaseous precursor to the film too far uphill, by a mean 1.6 to 1.9 eV a molecule (47% to 57% of the mean size). Their spread doesn't show this error, and how it's shared among the steps is unknown.", "A random 162 steps were searched again on PET-MAD alone, about three times as hard and from another seed. In rev-vdW-DF2 its top was over 0.1 eV lower (about 14% of a typical barrier) in 24, and that much higher in 11. Only 10 of the lower ones were converged saddles that lead to the products, and those were at most 0.5 eV lower.", "As a test of the program alone, VASP made r²SCAN+rVV10 single points on the same structures for 1099 steps of smaller fragments without spin. Its barriers differed from our DFT code's by a mean 0.004 eV (0.6% of their mean size), and by at most 0.03."], "outcome": "The top is a saddle that was converged on DFT's forces, with a negative curvature along its mode. DFT relaxations from its two sides gave the structures before and after it. Those could stop at 0.05 eV/Å, so either may be a shelf and no true minimum.", "top_above_the_reactants_eV": {"rev-vdW-DF2": 1.07, "r²SCAN+rVV10": 1.17, "optB88-vdW": 1.01, "RPBE": 1.12, "range": "0.16 eV, 15% of their mean size (0.16 eV without RPBE)"}, "reaction_energy_eV": {"rev-vdW-DF2": -1.8, "r²SCAN+rVV10": -1.85, "optB88-vdW": -1.79, "RPBE": -1.21, "range": "0.64 eV, 38% of their mean size (0.06 eV without RPBE)", "signs": "agree"}, "rates": {"about": "By transition-state theory, at kT/h over the highest in free energy of the top and the two sides, with no tunnelling, diffusion or count of equivalent paths. Where two fragments meet, a constant is per site, and is to be multiplied by both coverages. The adsorbate's atoms vibrate harmonically on a rigid slab, with imaginary modes and those under 50 cm⁻¹ raised to that, which understates the entropy of what is loosely bound.", "°C": [200, 300, 400], "forward": {"rev-vdW-DF2_zero_point_change_to_the_top_eV": -0.09, "rev-vdW-DF2_prefactor_over_the_top_at_300_°C_per_s": "7.6e+12", "log10_rate_constant_per_s": {"rev-vdW-DF2": [2.3, 4.2, 5.6], "r²SCAN+rVV10": [1.3, 3.4, 4.8], "optB88-vdW": [3.0, 4.8, 6.0], "RPBE": [1.9, 3.9, 5.2], "range": [1.7, 1.4, 1.2], "range_without_RPBE": [1.7, 1.4, 1.2]}}, "backward": {"rev-vdW-DF2_zero_point_change_to_the_top_eV": -0.12, "rev-vdW-DF2_prefactor_over_the_top_at_300_°C_per_s": "4.2e+11", "log10_rate_constant_per_s": {"rev-vdW-DF2": [-17.7, -12.6, -9.0], "r²SCAN+rVV10": [-19.3, -13.9, -10.1], "optB88-vdW": [-17.0, -12.0, -8.5], "RPBE": [-11.9, -7.8, -4.9], "range": [7.4, 6.1, 5.2], "range_without_RPBE": [2.3, 1.9, 1.6]}}}, "in_rev-vdW-DF2": {"apart": {"Pt(MeCp)(CH3)3*": "C to 1 Si", "H*": "H to 1 Si", "Pt(MeCp)(CH3)2*": "Pt to 2 Pt and 1 Si; C to 1 Si (×2)", "CH4*": "no bond to the slab"}, "along_the_path": {"before": {"eV_against_the_top_on_the_structures_mesh": -1.07, "parting_Pt1–C10_Å": 2.06, "forming_C10–H27_Å": 4.65, "bonded": "C to 1 Si; H to 1 Si"}, "top": {"eV_against_the_top_on_the_structures_mesh": 0.0, "parting_Pt1–C10_Å": 2.46, "forming_C10–H27_Å": 1.51, "bonded": "C to 1 Si; H to 1 Si"}, "after": {"eV_against_the_top_on_the_structures_mesh": -1.54, "parting_Pt1–C10_Å": 4.56, "forming_C10–H27_Å": 1.1, "bonded": "C to 1 Si"}}, "at_the_top": {"bonds_to_the_slab_Å": {"C19–Si(s)": [1.96], "H27–Si(s)": [1.66]}, "own_bonds_Å": {"Pt1–C2": 2.03, "Pt1–C6": 2.04, "Pt1–C10": 2.46, "C14–C18": 1.49, "C18–C19": 1.49, "Pt1–C21": 2.22, "C19–C21": 1.51, "Pt1–C23": 2.39, "C21–C23": 1.4, "C18–C25": 1.37, "C23–C25": 1.46}, "bader_charge_e": -0.56, "bader_charges_e": {"Pt1": 0.33, "C2": -0.04, "C6": -0.14, "C10": -0.11, "C14": 0.03, "C18": -0.02, "C19": -0.58, "C21": -0.12, "C23": -0.07, "C25": -0.04}, "work_function_eV": {"clean": 5.07, "with_it": 4.19}, "largest_move_of_a_slab_atom_Å": 0.1, "wavenumbers_cm-1": "811i 20 39 45 51 59 82 93 124 127 132 137 147 163 169 181 185 222 228 324 364 375 440 543 560 564 614 622 660 739 755 789 796 805 811 833 846 889 896 947 966 993 1014 1021 1078 1082 1097 1134 1196 1212 1225 1260 1302 1323 1330 1333 1363 1391 1399 1408 1411 1417 1422 1429 1548 2894 2898 2908 2933 2958 2978 2980 2998 3022 3022 3047 3082 3104 3117 3162 3185", "structure_Å": "Pt1 0.00 0.00 3.91; C2 -1.79 0.16 4.85; H3 -2.56 0.16 4.07; H4 -1.89 -0.73 5.49; H5 -1.85 1.08 5.45; C6 0.76 1.23 5.36; H7 0.85 0.67 6.30; H8 0.17 2.14 5.54; H9 1.77 1.53 5.02; C10 -0.21 2.00 2.49; H11 0.65 1.63 1.93; H12 -1.21 1.64 2.26; H13 -0.06 2.71 3.30; C14 2.75 -3.50 2.93; H15 2.64 -4.30 3.68; H16 3.56 -2.82 3.27; H17 3.11 -3.95 1.99; C18 1.48 -2.77 2.72; C19 1.35 -1.58 1.82; H20 2.15 -0.83 1.95; C21 -0.07 -1.12 1.99; H22 -0.58 -0.50 1.25; C23 -0.71 -2.02 2.85; H24 -1.79 -2.11 2.97; C25 0.26 -3.01 3.29; H26 0.04 -3.82 3.99; H27 -0.39 3.09 1.46; Si(s) 1.60 -1.97 -0.08; Si(s) -0.72 3.56 -0.10"}}, "notes": ["Pt(MeCp)(CH3)3* is taken as it lands from the gas, with no full bond from its Pt to the slab. A form with one may be much lower, and may be the one in which it lands on another face."], "run_times": ["a search for a fragment's poses with the learned potential PET-MAD (122 atoms): 1,236 s on 16 vCPUs (AMD EPYC).", "a search for a step's saddles with the learned potential PET-MAD (123 atoms): 2,791 s on 16 vCPUs (AMD EPYC).", "rev-vdW-DF2 search for a saddle and its ends in our DFT code, with the learned potential PET-MAD choosing the steps, 2 runs (123 atoms): 1,264 to 6,315 s each on 16 vCPUs (AMD EPYC, Intel Xeon).", "rev-vdW-DF2 relaxation of a slab in our DFT code (96 atoms): 43 s on 16 vCPUs (AMD EPYC).", "rev-vdW-DF2 single point on a slab in our DFT code, with a search for lower electronic states, 3 runs (96 to 123 atoms): 36 to 638 s each on 16 vCPUs (AMD EPYC, Intel Xeon).", "r²SCAN+rVV10 single point on a slab in our DFT code, with a search for lower electronic states, 2 runs (96 to 123 atoms): 139 to 343 s each on 16 vCPUs (AMD EPYC).", "optB88-vdW single point on a slab in our DFT code, with a search for lower electronic states, 2 runs (96 to 123 atoms): 39 to 48 s each on 16 vCPUs (AMD EPYC).", "RPBE single point on a slab in our DFT code, with a search for lower electronic states, 2 runs (96 to 123 atoms): 25 to 56 s each on 16 vCPUs (AMD EPYC, Intel Xeon).", "searches for saddles and their ends with a learned potential, and not DFT (123 atoms): 28 s on one shared H100.", "rev-vdW-DF2 force constants of an adsorbate by finite differences in our DFT code, 5 runs (123 atoms): 715 to 1,591 s each on 16 vCPUs (AMD EPYC)."]}